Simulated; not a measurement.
{"formula": "SiN2", "space_group": "Pa-3", "property": "dielectric response", "method": {"name": "r²SCAN perturbation theory, at 0 K", "program": "dft", "known_error": "In our tests against measurements, in r²SCAN, electronic permittivities of main-group and closed-shell compounds were typically 4% too high (65 crystals), and static ones under 20 were 4% off (85, mostly measured at room temperature)."}, "notes": ["The indices and the reflectance, at normal incidence, hold well below the gap and above the vibrations, and the polarisability is by Clausius and Mossotti's relation.", "Tensors have x along a and y in the plane of a and b, and a Born tensor is that of the atom at its site's listed position, with a row for each direction of the field.", "The listed frequencies are harmonic, at Γ and transverse, with each degenerate set given once. Stability away from Γ wasn't calculated.", "The remaining notes are on the crystal's structure and ground state.", "The gap in r²SCAN is typically 20 to 30% too narrow, by our tests."], "values": {"static_permittivity": 10.7, "electronic_permittivity": 5.2, "ionic_permittivity": 5.45, "refractive_index": 2.28, "principal_refractive_indices": [2.281, 2.281, 2.281], "birefringence": 0.0, "reflectance_below_the_gap": 0.152, "electronic_polarisability_Å3_per_formula_unit": 3.05, "static_permittivity_tensor": [[10.7, 0, 0], [0, 10.7, 0], [0, 0, 10.7]], "electronic_permittivity_tensor": [[5.2, 0, 0], [0, 5.2, 0], [0, 0, 5.2]], "born_charges_e": [{"site": "Si", "mean": 3.68, "tensor": [[3.68, 0.12, -0.13], [-0.13, 3.68, 0.12], [0.12, -0.13, 3.68]]}, {"site": "N", "mean": -1.84, "tensor": [[-1.84, 0.18, 0.18], [0.18, -1.84, 0.18], [0.18, 0.18, -1.84]]}], "infrared_active_frequencies_cm-1": [419, 552, 634, 673, 764], "permittivity_that_each_adds": [0.0, 0.39, 4.46, 0.51, 0.09], "other_optical_frequencies_cm-1": [429, 433, 680, 727, 772, 820, 822, 992, 1020], "highest_polar_longitudinal_frequency_cm-1": 912}, "structure": {"cell": {"a": 4.44}, "sites": [["Si", "4a", 0, 0, 0], ["N", "8c", 0.4043, 0.4043, 0.4043]], "relaxed_in": "r²SCAN", "starting_structure": "a calculated one from the Open Quantum Materials Database"}, "ground_state": {"method": "r²SCAN", "program": "dft", "energy_above_hull_meV_per_atom": 375, "magnetic_order": "none"}, "notes_on_the_results": {"notes": ["Of the 5.45 that the ions add to the mean permittivity, 4.46 comes from the vibration at 634 cm⁻¹ (kinetic energy 56% N and 44% Si) and 0.51 from that at 673 cm⁻¹ (62% N and 38% Si). The lowest vibration that adds 0.1 or more is at 552 cm⁻¹ (90% Si and 10% N), and adds 0.39. The polar vibrations' mean frequency, weighted by what each adds and taken over inverse squares, is 631 cm⁻¹.", "The lowest optical vibration's kinetic energy is 77% Si and 23% N, and the highest one's 100% N.", "The structure's symmetry forbids piezoelectricity."]}, "run_times": {"this_property": ["r²SCAN DFPT Γ-point phonons, permittivity and Born charges with their ground state (12 atoms, 5×5×5 k-mesh, 6×6×6 k-mesh for the field's response in a reduced basis): 21 s on 16 vCPUs (AMD EPYC)."]}}